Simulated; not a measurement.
{"formula": "MoS2Cl3", "space_group": "P2_1/c", "property": "electric field gradients and quadrupole couplings", "method": {"name": "r²SCAN+U+rVV10 (U = 2.7 eV on Mo)", "program": "dft", "known_error": "In our tests on 74 crystals, none a known magnet or with a U, 83 quadrupole couplings lay typically 10% from the measured ones, but small ones can be far off, and in four salts with nearly degenerate d orbitals Fe's Mössbauer splittings were mostly 1.6 to 3 times too large."}, "notes": ["The gradients are for atoms at rest. Vzz is the tensor's principal value of largest size. A coupling is the size of eQVzz/h, for the isotope's tabulated quadrupole moment Q (Stone, IAEA, INDC(NDS)-0833, 2021). A site's number counts its element's sites in the structure's order.", "The gradients are those of the magnetic state, whose order, uneven filling of the orbitals or slight distortion can give a site a gradient or an asymmetry that the structure's symmetry forbids. Where it makes a site's atoms differ, the largest is given. An NQR line leaves out the hyperfine field of that order, which would split it.", "The remaining notes are on the crystal's structure and ground state.", "r²SCAN+U+rVV10 can choose the wrong magnetic order, or give one to a crystal that really has none."], "caution": "The crystal's structure or ground state is in some doubt; see the notes after the results.", "values": {"sites": {"Mo": {"Vzz_1e21_V_per_m2": -7.18, "asymmetry": 0.65, "isotope": "95Mo", "quadrupole_coupling_size_MHz": 3.82, "highest_NQR_line_MHz": 1.07}, "S1": {"Vzz_1e21_V_per_m2": 12.8, "asymmetry": 0.23, "isotope": "33S", "quadrupole_coupling_size_MHz": 21.5, "highest_NQR_line_MHz": 10.8}, "S2": {"Vzz_1e21_V_per_m2": 12.6, "asymmetry": 0.02, "isotope": "33S", "quadrupole_coupling_size_MHz": 21.2, "highest_NQR_line_MHz": 10.6}, "Cl1": {"Vzz_1e21_V_per_m2": 15.4, "asymmetry": 0.12, "Vzz_axis": "towards a neighbouring Mo", "isotope": "35Cl", "quadrupole_coupling_size_MHz": 30.3, "highest_NQR_line_MHz": 15.2}, "Cl2": {"Vzz_1e21_V_per_m2": 21.3, "asymmetry": 0.19, "Vzz_axis": "towards a neighbouring Mo", "isotope": "35Cl", "quadrupole_coupling_size_MHz": 42.0, "highest_NQR_line_MHz": 21.1}, "Cl3": {"Vzz_1e21_V_per_m2": -15.7, "asymmetry": 0.67, "Vzz_axis": "at 87° to its shortest bond (to Mo)", "isotope": "35Cl", "quadrupole_coupling_size_MHz": 30.9, "highest_NQR_line_MHz": 16.6}}}, "structure": {"cell": {"a": 6.352, "b": 7.172, "c": 13.463, "beta": 116.46}, "sites": [["Mo", "4e", 0.2192, 0.1116, 0.0083], ["S", "4e", 0.1603, 0.5568, 0.6566], ["S", "4e", 0.1819, 0.7261, 0.5452], ["Cl", "4e", 0.2614, 0.1367, 0.4054], ["Cl", "4e", 0.2994, 0.1521, 0.6498], ["Cl", "4e", 0.3476, 0.5707, 0.3789]], "relaxed_in": "r²SCAN+U+rVV10 (U = 2.7 eV on Mo)", "starting_structure": "a calculated one from the Materials Project"}, "ground_state": {"method": "r²SCAN+U+rVV10", "program": "dft", "energy_above_hull_meV_per_atom": 196, "magnetic_order": "antiferromagnetic"}, "notes_on_the_results": {"notes": ["By Löwdin's projections, Cl1's p orbital along the axis of Vzz holds 1.62 electrons, and the two across it 1.89 each on average; Cl2's p orbital along the axis of Vzz holds 1.57 electrons, and the two across it 1.92 each on average; Cl3's p orbital along the axis of Vzz holds 1.94 electrons, and the two across it 1.70 each on average. These counts move charge from anions to cations, so they compare only between sites with like neighbours, and to about 0.03 electron. In our tests such counts followed large changes of a gradient, but not always those of about 10%.", "The remaining notes are on the crystal's structure and ground state.", "The electrons with a U may settle in several states, and this is the lowest that a search found in this cell.", "A U works against bonds between atoms of Mo or W, and favours moments in their place. In this crystal, atoms of Mo or W have moments, and their polyhedra share edges or faces. Not all such neighbours really bond. But if these do, their moments, their couplings and the gap may be false, and a form with shorter bonds may be more stable.", "The gap in r²SCAN+U+rVV10 may be too narrow, but a U on Mo or W can also open a gap in a crystal that is really a metal."]}, "run_times": {"this_property": ["r²SCAN+U+rVV10 single point with electric field gradients (24 atoms, 72 k-points, spin-polarised): 2.7 min on 16 vCPUs (Intel Xeon).", "r²SCAN+U+rVV10 single point (24 atoms, 72 k-points, spin-polarised): 4.0 min on 16 vCPUs (Intel Xeon).", "Together these used 1.8 vCPU-hours."]}}